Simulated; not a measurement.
{"material": "amorphous Sn₅₃Si₂₇Ga₂₀ oxide", "nominal_atomic_percent": {"Ga": 6.9, "O": 65.52, "Si": 9.31, "Sn": 18.28}, "how_its_cells_were_made": "The learned potential PET-MAD-S 1.6 cooled 6 melts of about 100 atoms (starting temperature 3600 to 4100 K) at 79 to 90 K/ps, with its pressure corrected to DFT's, to 45% of their starting temperature, and then to 300 K in a few ps. VASP, in r²SCAN+rVV10 without spin, then relaxed each glass's atoms and volume at 0 K. Springs kept the hot anions from pairing. So fast a quench leaves more disorder than a real glass has, and the composition may really crystallise or unmix.", "cell": "Number 6 of 6. One cell's values scatter about the glass's.", "atoms_in_the_cell": {"Ga": 8, "O": 66, "Si": 9, "Sn": 18}, "structure": {"method": "A learned potential's quench, last relaxed in r²SCAN+rVV10 by our DFT code.", "cubic_cell_side_angstrom": 10.834, "positions_angstrom": {"Ga": [[4.27, 4.71, 1.31], [7.84, 4.96, 7.39], [6.81, 8.58, 3.03], [5.33, 3.8, 7.7], [3.72, 0.8, 5.39], [1.86, 10.3, 7.46], [1.72, 9.64, 3.99], [8.07, 1.39, 1.28]], "O": [[0.82, 6.02, 4.29], [10.7, 9.92, 4.2], [3.91, 2.95, 0.82], [0.28, 0.45, 7.34], [10.18, 1.86, 4.93], [9.56, 9.27, 6.9], [2.7, 8.83, 0.31], [5.24, 2.41, 9.03], [5.19, 4.31, 5.75], [7.3, 6.0, 5.83], [0.17, 3.85, 3.5], [6.2, 10.74, 9.31], [3.74, 6.04, 0.09], [5.99, 9.09, 1.36], [8.23, 0.09, 0.02], [0.88, 9.72, 9.31], [5.28, 10.76, 6.19], [2.18, 0.52, 0.1], [3.52, 4.14, 7.33], [9.07, 8.8, 9.62], [0.49, 7.34, 0.02], [8.07, 4.55, 3.37], [2.75, 6.15, 6.41], [2.89, 10.44, 2.86], [7.24, 8.92, 4.84], [2.37, 2.61, 9.17], [6.0, 5.4, 8.41], [8.58, 0.83, 7.98], [6.91, 9.2, 7.19], [0.5, 3.41, 0.62], [2.32, 5.16, 2.2], [4.45, 1.76, 4.14], [4.71, 0.54, 0.81], [7.43, 7.2, 0.02], [7.1, 3.24, 7.49], [9.63, 6.43, 2.31], [8.49, 6.63, 8.03], [0.28, 5.87, 8.34], [2.32, 10.49, 5.56], [6.14, 5.03, 0.61], [8.39, 9.08, 2.17], [9.65, 1.82, 2.19], [0.25, 10.18, 1.03], [2.99, 1.74, 6.77], [1.62, 8.48, 7.17], [7.85, 0.47, 5.46], [7.94, 2.68, 10.63], [3.69, 7.52, 2.29], [2.7, 4.18, 4.65], [5.14, 4.12, 2.86], [2.76, 8.09, 4.77], [9.67, 4.88, 6.15], [3.42, 10.64, 8.61], [9.13, 5.28, 10.68], [4.49, 6.25, 4.54], [5.51, 8.33, 9.6], [9.5, 3.85, 8.34], [9.39, 7.41, 4.7], [6.69, 6.71, 2.89], [1.21, 1.61, 2.9], [5.05, 8.92, 3.74], [1.13, 8.17, 2.64], [4.27, 8.16, 6.96], [10.4, 1.41, 10.05], [1.01, 3.6, 7.08], [6.81, 1.54, 2.49]], "Si": [[2.8, 7.75, 6.44], [10.66, 4.61, 7.43], [2.4, 2.94, 7.6], [1.59, 4.79, 3.64], [4.05, 7.66, 3.87], [3.64, 4.97, 5.74], [10.66, 2.21, 3.47], [1.44, 9.84, 10.81], [6.78, 10.18, 5.82]], "Sn": [[9.87, 6.89, 9.57], [9.82, 3.4, 10.23], [9.91, 10.56, 8.93], [8.28, 7.81, 6.35], [0.6, 1.42, 1.0], [9.72, 5.49, 4.2], [4.12, 9.6, 1.65], [10.03, 8.4, 2.95], [5.63, 6.4, 10.06], [2.04, 6.96, 1.17], [5.06, 9.59, 8.05], [7.16, 1.7, 8.98], [4.95, 2.05, 2.33], [3.74, 1.47, 10.05], [7.89, 5.8, 1.46], [9.8, 0.13, 5.81], [7.23, 9.24, 10.59], [6.27, 5.17, 4.22]]}}, "density": {"method": "The volume that VASP's r²SCAN+rVV10 gave after the learned potential's quench.", "known_error": "It was 4% from the measured density (root mean square) in 45 oxide glasses and dense films.", "g_per_cm3": 5.23}, "thermal_conductivity": {"method": "Calculated by the harmonic theory of Allen and Feldman, in r²SCAN+rVV10 without spin, by our plane-wave PAW DFT code. That relaxed the cell's atoms again at its volume, to 0.003 eV/Å, and found its force constants by perturbation theory, at 500 eV and Γ. They were interpolated to 4×4×4 wavevectors, with the long-ranged forces of the Born charges. A mode's diffusivity sums its couplings to the others by the heat flux, and we gave that sum's delta function a Gaussian's standard deviation of 1.2 meV, which is four spacings of the lower half of the modes. The modes have Bose–Einstein statistics, and the structure is frozen at every temperature. Anharmonicity, the long free paths of sound waves, any electrons' heat and a film's interfaces are left out.", "known_error": "It usually reads low, and it failed its check on films. For about 55 bulk oxide glasses at room temperature, it gave a median 0.8 of the measured value, and 0.65 to 1.1 for eight in ten. About a quarter of those were measured as diffusivities, which we multiplied by our own heat capacities. For 19 oxide and nitride films the median was 0.8 too, but that range was 0.5 to 1.6, and it predicted the changes between one laboratory's films no better than assuming none. In–Zn and In–Ga–Zn oxides read 0.45 to 0.75, and no oxide of Hf or Zr could be checked. Other temperatures are nearly unchecked, and the cold values can be much lower still, as Si₃N₄'s was at 100 K.", "at_300_k_w_per_m_k": 0.72, "along_x_y_and_z_at_300_k_w_per_m_k": [0.748, 0.689, 0.723], "by_temperature_w_per_m_k": {"100 K": 0.394, "150 K": 0.525, "200 K": 0.614, "250 K": 0.676, "300 K": 0.72, "400 K": 0.775, "500 K": 0.806, "600 K": 0.824}}, "dielectric_response": {"method": "Perturbation theory in r²SCAN+rVV10 by our DFT code, on a shifted 2×2×2 mesh, with the ions' part from the harmonic modes at Γ. One soft mode can dominate that part in a cell.", "known_error": "These weren't themselves checked against measurements. In 356 oxide cells both constants were a median 2% above those of a method in VASP, whose static constant erred by about 25% against measured oxides. That one was 1.6 to 1.8 times too high for five of nine films with much La or Zr, and only 0.4 to 0.6 of the four highest measured constants, those of Nb₂O₅, SrTa₂O₆, LaLuO₃ and a bismuth borate.", "electronic_dielectric_constant": 3.58, "static_dielectric_constant": 11.8, "mean_born_charges_e": {"Ga": 3.06, "O": -1.91, "Si": 3.36, "Sn": 3.97}}, "run_times": ["r²SCAN+rVV10 relaxation, perturbation theory with a field and Allen–Feldman sums in our DFT code (101 atoms): 607 s on 16 vCPUs (AMD EPYC)."]}